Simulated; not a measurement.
{"formula": "CeCoIn5", "space_group": "P4/mmm", "property": "the elastic constants, and the bulk, shear and Young's moduli", "method": {"name": "small strains, starting from the crystal as relaxed in vdW-DF-cx", "program": "VASP 6.6.1", "run_in": "vdW-DF-cx", "as_run": ["VASP strained the relaxed crystal, in vdW-DF-cx."], "in_general": "The cell is strained slightly along each independent direction, its atoms are relaxed, and the elastic constants are read from the stresses, in the ground state's own method and magnetic order. The moduli are Hill's means for a dense polycrystal at 0 K. They say how a perfect crystal gives at first, and nothing of when it yields or breaks. Our DFT code, VASP or ABINIT gives the forces and stresses, and our own scripts fit the constants to them. Outside our DFT code they also relax the atoms, and they correct VASP's stress for its cutoff."}, "notes": ["VASP strained the relaxed crystal, in vdW-DF-cx."], "values": {"bulk_modulus_in_GPa": null, "shear_modulus_in_GPa": null, "Young's_modulus_in_GPa": null}, "structure": {"cell": {"a": 4.566, "c": 7.453}, "sites": [["Ce", "1a", 0, 0, 0], ["Co", "1b", 0, 0, 0.5], ["In", "1c", 0.5, 0.5, 0], ["In", "4i", 0, 0.5, 0.308]], "relaxed_in": "vdW-DF-cx", "starting_structure": "a measured one from the Crystallography Open Database"}, "notes_on_the_results": {"notes": ["Stiffness: no result. A strained cell's calculation didn't finish."]}, "run_times": {"this_calculation": ["The learned potential PET-OMat, finite-difference Hessian to precondition DFT's relaxation, 2 runs (7 atoms): 11 to 12 s each on 4 vCPUs (AMD EPYC).", "VASP, vdW-DF-cx relaxation in a fixed cell for the elastic constants (7 atoms, 2,025 k-points, spin-polarised, 3 steps): 3.9 h on 16 vCPUs (AMD EPYC).", "VASP, vdW-DF-cx relaxation in a fixed cell for the elastic constants, unfinished (7 atoms, 2,025 k-points, spin-polarised): 6.0 h on 16 vCPUs (AMD EPYC).", "Together these used 158 vCPU-hours."]}}